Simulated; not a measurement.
{"formula": "LaCu2Ge2", "space_group": "I4/mmm", "property": "phonon-limited electrical resistivity", "method": {"name": "Harmonic phonons and their coupling to the electrons by linear response in r²SCAN, without spin–orbit coupling, and then the Boltzmann equation, whose result our own script scales to the converged plasma energy", "program": "dft", "known_error": "In our tests it gave 0.35 to 1.6 times the measured resistivities of 37 compounds, and typically 0.85 times."}, "notes": ["The mesh of phonons stands for a supercell 12 Å wide. The electrons' smearing of 0.4 eV, with which the phonons were calculated, can hide a weak charge-density wave. For the sums over the Fermi surface, the phonons and their coupling were interpolated onto a much denser mesh.", "The resistivity that is given without an axis is the inverse of the conductivity's mean over directions, the mean free path is a mean too, and the plasma energy a root mean square.", "In our tests on 20 superconductors, λ in r²SCAN was typically 1.5 times the value inferred from experiment."], "caution": "Some of these results are doubtful; see the notes after them.", "values": {"resistivity_300K_microohm_cm": 15, "resistivity_by_axis_300K_microohm_cm": {"a": 16, "c": 13}, "resistivity_rise_300K_percent_per_K": 0.35, "resistivity_77K_microohm_cm": 2.7, "resistivity_of_8nm_wire_along_best_of_three_axes_300K_microohm_cm": 26, "current_weighted_mean_free_path_300K_nm": 11, "drude_lifetime_300K_fs": 13, "electronic_thermal_conductivity_by_wiedemann_franz_300K_W_per_m_K": 49, "plasma_energy_eV": 5.1, "plasma_energy_by_axis_eV": {"a": 4.9, "c": 5.4}, "root_mean_square_fermi_speed_1e6_m_per_s": 0.79, "states_of_both_spins_at_fermi_level_per_eV_per_atom": 0.28, "electron_phonon_coupling_lambda": 0.34, "transport_electron_phonon_coupling": 0.34, "phonon_energy_below_which_half_of_the_transport_coupling_lies_meV": 13, "phonon_energy_below_which_half_of_the_resistivity_at_77K_lies_meV": 9.7}, "structure": {"cell": {"a": 4.224, "c": 10.136}, "sites": [["La", "2a", 0, 0, 0], ["Cu", "4d", 0, 0.5, 0.25], ["Ge", "4e", 0, 0, 0.3743]], "relaxed_in": "r²SCAN", "starting_structure": "a calculated one from the Materials Project"}, "ground_state": {"method": "r²SCAN", "program": "dft", "energy_above_hull_meV_per_atom": 0, "magnetic_order": "none"}, "notes_on_the_results": {"notes": ["In μΩ cm, the resistivity is 1207 times the transport coupling, λ_tr, over the square of the plasma energy in eV, times 0.97 for how fully 300 K excites the phonons, and times 0.97 for the rest: the current favours the states that scatter least, and the bands change within kT of the Fermi level. The rise with temperature and the value at 77 K are by Ziman's formula, which at 77 K lay 10 to 80% above the full Boltzmann equation in our tests.", "The wire is a square one along c, the best of three directions at right angles, whose walls scatter every electron diffusely. Wires in other directions may differ: in our two tests on cubic metals, they gave up to 7% more in NiAl, and about twice as much in ReO₃.", "The mean free path isn't scaled to the converged plasma energy, and its convergence with the mesh for the Fermi surface wasn't checked. With an eighth of the points on the mesh for the Fermi surface, the resistivity comes out 2% lower, and changes by up to 2% along single directions, and the wire's differs by 3%. The full mesh's density of states is within 3% of the converged one. The phonons' own mesh wasn't refined. At q = (0.5, 0, 0.5) in the reciprocal axes of the cell that is given, where a distortion would double the primitive cell, the phonons are merely interpolated, so an instability there could be missed.", "The remaining notes are on the crystal's structure and ground state.", "Learned potentials relaxed some other structures of this formula and put them higher, and DFT didn't calculate them, so one may still be lower."]}, "run_times": {"this_property": ["r²SCAN single point, 2 runs (5 atoms): 5 s (128 k-points) and 13 s (972 k-points) on 4 vCPUs (AMD EPYC).", "r²SCAN relaxation (5 atoms, 400 k-points, 4 steps): 11 s on 4 vCPUs (AMD EPYC).", "r²SCAN DFPT electron–phonon coupling with its ground state, Boltzmann resistivity and Eliashberg equations (5 atoms, 432 k-points, 16-point q-mesh, 8,192-point fine k- and q-mesh): 61 min on 16 vCPUs (AMD EPYC).", "Together these used 16 vCPU-hours."]}}